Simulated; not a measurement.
{"formula": "Ta3FeN", "space_group": "Cmcm", "property": "plasma frequency and Fermi velocity", "method": {"name": "r²SCAN", "program": "The DFT code and BoltzTraP2 26.3.1", "known_error": "In our tests on 28 metals, its plasma frequencies missed the measured ones by 13% in the median and were mostly too high, most of all in the magnets Fe and FeSn, at 1.7 and 2.6 times the measured."}, "notes": ["BoltzTraP2 interpolated the bands from 900 irreducible k-points. The sums over the Fermi surface are at 300 K, without spin–orbit coupling. The plasma frequency is Drude's, unscreened. All electrons are taken to have one mean free path λ, which isn't calculated. Correlations that make electrons heavier are left out.", "These are the figures of the magnetic order that is given, and can change much with that order.", "The remaining notes are on the crystal's structure and ground state.", "r²SCAN can give a metal moments that are too large, or that the real one lacks, and can choose the wrong order."], "values": {"plasma_frequency_eV": 2.41, "rms_fermi_velocity_1e5_m_per_s": 2.31, "resistivity_times_mean_free_path_1e-16_ohm_m2": 22.7, "lowest_plasma_frequency_eV": 2.16, "highest_plasma_frequency_eV": 2.7, "resistivity_times_mean_free_path_along_best_axis_1e-16_ohm_m2": 18.6, "resistivity_times_mean_free_path_along_worst_axis_1e-16_ohm_m2": 26.4}, "structure": {"cell": {"a": 3.117, "b": 10.674, "c": 8.282}, "sites": [["Ta", "4c", 0, 0.0572, 0.25], ["Ta", "8f", 0, 0.3623, 0.0548], ["Fe", "4c", 0, 0.7445, 0.25], ["N", "4a", 0, 0, 0]], "relaxed_in": "r²SCAN", "starting_structure": "a calculated one from the Alexandria database"}, "ground_state": {"method": "r²SCAN", "program": "dft", "energy_above_hull_meV_per_atom": 74, "magnetic_order": "antiferromagnetic"}, "notes_on_the_results": {"notes": ["The plasma frequency is 2.70 eV along a, 2.34 along b and 2.16 along c, with a root mean square of 2.41. On their own k-mesh, these sums have 0.58 states per eV and atom at the Fermi level.", "The resistivity times λ is 18.6 × 10⁻¹⁶ Ω m² along a, 24.6 along c and 26.4 along b, with a harmonic mean of 22.7."]}, "run_times": {"this_property": ["r²SCAN single point with band energies, 8 runs (20 atoms, 324 k-points, spin-polarised): from 44 s (bands at 60 k-points) to 2.9 min (bands at 320 k-points) on 16 vCPUs (AMD EPYC), summing to 13 min.", "BoltzTraP2, band interpolation and Boltzmann transport, 4 runs (20 atoms, 24 bands): from 5 s (60 irreducible k-points) to 11 s (900 irreducible k-points) on 4 vCPUs (AMD EPYC), summing to 27 s.", "Together these used 3.5 vCPU-hours."]}}